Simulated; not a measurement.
{"formula": "HgAuF5", "space_group": "P-1", "property": "spin–orbit splittings at the band edges", "method": {"name": "r²SCAN with spin–orbit coupling", "program": "dft", "known_error": "In our tests on 11 semiconductors with no atom heavier than tellurium, r²SCAN's split-off energies were typically 5% under the measured ones (in Carrier and Wei, arXiv:cond-mat/0403409), while its gaps are usually too narrow, and its spin splittings have had only one test against measurement (Sakano et al., arXiv:1205.3005)."}, "notes": ["The bands, and so the gap, were made self-consistent with spin–orbit coupling, with no atom moved.", "The crystal has an inversion, which with time reversal keeps every level twofold, so no band's spins are split.", "Coordinates of k are in the reciprocal axes of the conventional cell.", "The remaining notes are on the crystal's structure and ground state.", "In our tests on compounds of Rh, Ir, Pd, Pt or Au with oxygen or a halogen, the gap in r²SCAN+rVV10 was typically 30 to 50% narrower than HSE06's, which may itself be too wide."], "values": {"r²SCAN_gap_without_the_coupling_eV": 1.82, "r²SCAN_gap_with_the_coupling_eV": 1.73, "valence_top_at": "near k = (0.5, 0.01, 0.5)", "conduction_bottom_at": "Γ", "valence_spin_splitting_meV": 0, "valence_spin_splitting_coefficient_α_eV_Å": 0, "conduction_spin_splitting_meV": 0, "conduction_spin_splitting_coefficient_α_eV_Å": 0}, "structure": {"cell": {"a": 4.267, "b": 4.87, "c": 4.632, "alpha": 79.86, "beta": 90.88, "gamma": 96.11}, "sites": [["Hg", "1a", 0, 0, 0], ["Au", "1h", 0.5, 0.5, 0.5], ["F", "1d", 0.5, 0, 0], ["F", "2i", 0.2166, 0.5089, 0.8185], ["F", "2i", 0.237, 0.1637, 0.455]], "relaxed_in": "r²SCAN+rVV10", "starting_structure": "a calculated one, made by putting other elements into a structure from the Materials Project or the Crystallography Open Database and relaxing it with the learned potential PET-OMat"}, "ground_state": {"method": "r²SCAN+rVV10", "program": "dft", "energy_above_hull_meV_per_atom": 22, "magnetic_order": "none"}, "notes_on_the_results": {"notes": ["Without the coupling, neither edge is a threefold level that lies clear of the other bands, so no split-off energy is given."]}, "run_times": {"this_property": ["r²SCAN single point, 2 runs (7 atoms): 10 s (96 k-points) and 24 s (420 k-points) on 4 vCPUs (Intel Xeon).", "r²SCAN single point with band energies (7 atoms, 96 k-points, bands at 322 k-points): 6 s on 16 vCPUs (AMD EPYC).", "r²SCAN single point with band energies, 2 runs (7 atoms, 96 k-points): 6 s (bands at 15 k-points) and 10 s (bands at 29 k-points) on 4 vCPUs (Intel Xeon).", "r²SCAN+SOC single point with band energies (7 atoms, 96 k-points, with a search for the band edges over many further k-points): 6 s on 16 vCPUs (AMD EPYC).", "Together these used 6.5 vCPU-minutes."]}}